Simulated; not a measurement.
{"formula": "IrPd3", "space_group": "I4/mmm", "property": "Bader charges", "method": {"name": "r²SCAN, with Bader's analysis of the density", "program": "our DFT code", "known_error": "In our tests on over 100 crystals, our DFT code's and VASP's mean charges of an element differed by 0.01 e in the median, and by about 0.3 e at most, in perchlorates, where our DFT code's match a calculation with all the electrons."}, "notes": ["A Bader charge is not an oxidation state: in a salt it's usually smaller, and in an alloy it also counts how the atoms share the space.", "Our own script averages the atoms' charges, and gives any maximum of the density on a bond between two like atoms of a non-metal or metalloid to those atoms.", "Electrons between the atoms, as in an electride, count as an atom's unless the density has a maximum there.", "The values leave out spin–orbit coupling."], "caution": "The crystal's structure or ground state is in some doubt; see the notes after the results.", "structure": {"cell": {"a": 3.906, "c": 7.675}, "sites": [["Ir", "2a", 0, 0, 0], ["Pd", "2b", 0, 0, 0.5], ["Pd", "4d", 0, 0.5, 0.25]], "relaxed_in": "r²SCAN", "starting_structure": "a calculated one from the Materials Project"}, "values": {"mean_charges_e": {"Ir": -0.06, "Pd": 0.02}, "mean_basin_volumes_Å3": {"Ir": 16.4, "Pd": 14.1}}, "ground_state": {"method": "r²SCAN", "program": "our DFT code", "energy_above_hull_meV_per_atom": 153, "magnetic_order": "none"}, "notes_on_the_results": {"notes": ["The remaining notes are on the crystal's structure and ground state.", "Learned potentials relaxed some other structures of this formula and put them higher, and DFT didn't calculate them, so one may still be lower."]}, "run_times": {"this_property": ["Our DFT code, r²SCAN single point with Bader charges (4 atoms, 3,456 k-points): 33 s on 4 vCPUs (Intel Xeon)."]}}